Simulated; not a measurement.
{"material": "amorphous Zr₇₄La₂₀Y₆ oxide", "family": "amorphous high-κ oxides", "design": {"base": "Zr", "second": "Y", "second_percent": 6, "third": "La", "third_percent": 20, "fourth": null, "fourth_percent": 0, "nitrogen": 0}, "nominal_atomic_percent": {"La": 6.97, "O": 65.16, "Y": 2.09, "Zr": 25.78}, "method": "One cell of this glass, which learned potentials quenched from the melt and DFT then relaxed. One cell's values scatter about the glass's. Springs kept the hot anions from pairing. So fast a quench leaves more disorder than a real glass has, and the composition may really crystallise or unmix. VASP then calculated the cells in r²SCAN+rVV10 at one k-point, without spin. A cell counts as relaxed if no force is over 0.15 eV/Å. A learned potential proposes how the ions follow a strain or a field, and directions in which it slides are pinned. That can leave one cell's modulus a fifth too high. The moduli are Voigt's averages, an upper bound. Neighbours are counted within 1.32 times the cation's usual distance to its three nearest anions, and their means are over the cations. The mean bond length averages each kind of bond's median. The formation energy is from the elements' crystals and molecules, whose runs had their own cutoff and k-meshes, with no correction. The electrons' responses are plain r²SCAN's. The spectrum is of independent electrons on a finer mesh, with the empty bands raised by HSE06's shift. Tauc's line is fitted where α is 30,000 to 200,000 per cm, and no gap is given where it ends well below the cells' lowest transitions. The index is at 633 nm, from ε∞ in a finite field, with that spectrum's dispersion.", "check_against_measurements": {"summary": "Against measurements on dense films and bulk glasses of oxides and oxynitrides, this method's mean error, and its root-mean-square error in a change, were: density 1% low and 5% (45 cases); Young's modulus 18% low and 21% (29 cases); index 1% high and 3% (34 cases); dielectric constant κ 3% low and 37% (76 cases); Tauc gap 13% low and 23% (31 cases, and 1 with no value). Over amorphous materials of all sorts, they were 1% high and 2% for 50 bond lengths, and 1% high and 13% for 53 coordination numbers. No formation energy or thermal conductivity was compared.", "properties": {"density": {"bar": "met", "least_change_taken_as_resolved": "12%"}, "Young's modulus": {"bar": "missed, with an error in a change of 21% (23% among films), against a bar of 11% and 64% for predicting no change", "least_change_taken_as_resolved": "26%"}, "refractive index": {"bar": "missed, with an error in a change of 4.1% among films, against a bar of 3.5% and 19% for predicting no change", "least_change_taken_as_resolved": "7%"}, "dielectric constant κ": {"bar": "missed, with an error in a change of 37% (45% among films), against a bar of 15% and 90% for predicting no change", "least_change_taken_as_resolved": "57%"}, "Tauc gap": {"bar": "missed, with an error in a change of 23%, against a bar of 9% and 39% for predicting no change", "least_change_taken_as_resolved": "26%"}, "mean bond length": {"bar": "missed, with an error in a change of 2.7% among films, against a bar of 2% and 22% for predicting no change", "least_change_taken_as_resolved": "4%"}, "mean coordination number": {"bar": "missed, with an error in a change of 13% (15% among films), against a bar of 10% and 69% for predicting no change", "least_change_taken_as_resolved": "17%"}}}, "known_limit": "In the comparison with measurements, five of nine films with much La or Zr had a calculated κ of 1.6 to 1.8 times the measured one, though two of LaLuO₃ had a third too little. So a rise in κ that comes from adding either may not be real.", "atoms_in_the_cell": {"La": 7, "O": 65, "Y": 3, "Zr": 25}, "density_g_per_cm3": 5.703, "youngs_modulus_gpa": 120.915, "mean_coordination": 6.743, "mean_bond_length_angstrom": 2.242, "formation_energy_ev_per_atom": -3.697, "bulk_modulus_gpa": 113.35, "shear_modulus_gpa": 45.725, "failures": [], "structure_from_the_learned_potential": {"cubic_cell_side_angstrom": 11.022, "positions_angstrom": {"La": [[2.107, 8.915, 10.439], [1.604, 5.411, 8.703], [6.751, 5.623, 5.455], [8.263, 8.782, 3.535], [3.628, 5.576, 0.814], [5.426, 10.608, 5.38], [3.749, 1.456, 10.971]], "O": [[5.726, 2.896, 10.157], [2.817, 10.367, 1.393], [5.589, 1.945, 4.716], [3.018, 2.884, 4.035], [1.89, 1.624, 6.262], [8.399, 4.525, 1.266], [0.774, 7.385, 7.379], [9.87, 1.965, 5.29], [5.271, 9.627, 0.469], [5.038, 5.536, 7.313], [6.039, 9.882, 3.058], [0.269, 8.952, 1.105], [1.198, 10.021, 6.332], [4.806, 4.548, 4.615], [7.811, 2.547, 7.139], [2.358, 4.152, 6.525], [8.1, 9.484, 1.339], [0.399, 3.998, 4.331], [5.46, 1.615, 1.688], [6.284, 5.897, 10.348], [6.733, 8.229, 5.553], [0.946, 1.209, 3.514], [2.261, 1.764, 9.11], [1.161, 1.463, 0.8], [4.324, 1.22, 6.994], [3.276, 3.163, 1.561], [2.79, 7.733, 1.197], [9.566, 5.59, 9.533], [6.197, 8.029, 8.346], [3.141, 7.472, 3.573], [10.41, 2.15, 8.015], [7.905, 10.953, 5.1], [8.973, 7.44, 7.573], [9.931, 0.182, 10.297], [9.455, 10.454, 7.347], [3.929, 10.511, 9.279], [2.0, 5.292, 2.506], [1.112, 6.123, 10.991], [7.752, 6.349, 3.255], [10.763, 4.708, 7.165], [0.841, 6.896, 4.629], [9.699, 8.633, 5.506], [10.357, 6.313, 2.287], [8.023, 1.45, 1.626], [3.161, 6.975, 6.074], [0.155, 3.707, 10.034], [3.662, 9.903, 4.142], [8.472, 2.805, 9.953], [9.136, 5.46, 5.198], [3.642, 4.605, 9.67], [7.768, 3.581, 3.998], [6.677, 10.606, 7.692], [8.089, 9.086, 9.459], [9.964, 10.453, 3.014], [1.158, 9.212, 3.559], [10.794, 8.379, 9.663], [3.73, 9.415, 6.813], [10.697, 3.729, 1.831], [1.128, 10.526, 8.876], [5.832, 4.36, 1.708], [3.252, 7.296, 9.152], [8.539, 7.099, 0.28], [5.346, 7.198, 1.825], [6.786, 0.404, 10.354], [7.506, 5.091, 8.091]], "Y": [[10.498, 10.882, 5.027], [8.323, 0.849, 8.734], [2.641, 5.429, 4.603]], "Zr": [[7.956, 6.884, 9.334], [5.846, 9.851, 9.528], [1.399, 2.97, 2.553], [2.41, 8.676, 5.159], [4.341, 7.478, 7.569], [1.15, 7.329, 2.479], [7.252, 2.896, 0.605], [6.715, 10.929, 1.428], [5.56, 4.551, 9.056], [0.827, 10.747, 2.173], [3.695, 2.746, 5.914], [0.402, 1.691, 9.859], [6.988, 6.169, 1.423], [7.891, 9.079, 6.98], [10.424, 6.72, 6.027], [10.41, 5.242, 0.373], [9.217, 3.907, 8.425], [9.543, 9.314, 10.975], [9.422, 4.678, 3.296], [4.168, 8.924, 2.328], [10.957, 9.191, 7.868], [2.649, 0.161, 7.624], [0.41, 3.028, 6.121], [4.894, 3.077, 3.029], [7.838, 1.99, 5.245]]}}, "structure_relaxed_by_dft": {"cubic_cell_side_angstrom": 10.99, "positions_angstrom": {"La": [[2.098, 8.875, 10.404], [1.609, 5.372, 8.676], [6.728, 5.62, 5.431], [8.225, 8.751, 3.539], [3.622, 5.571, 0.79], [5.397, 10.579, 5.371], [3.748, 1.465, 10.923]], "O": [[5.714, 2.867, 10.13], [2.805, 10.343, 1.389], [5.551, 1.942, 4.718], [2.998, 2.903, 4.033], [1.9, 1.603, 6.236], [8.38, 4.518, 1.257], [0.797, 7.372, 7.36], [9.83, 1.95, 5.268], [5.239, 9.603, 0.474], [5.006, 5.47, 7.276], [6.018, 9.867, 3.064], [0.265, 8.93, 1.111], [1.193, 9.996, 6.333], [4.805, 4.557, 4.576], [7.784, 2.559, 7.11], [2.33, 4.135, 6.515], [8.05, 9.415, 1.338], [0.378, 3.978, 4.306], [5.484, 1.631, 1.682], [6.264, 5.883, 10.32], [6.682, 8.181, 5.551], [0.938, 1.216, 3.512], [2.255, 1.765, 9.081], [1.166, 1.474, 0.796], [4.323, 1.223, 7.015], [3.285, 3.16, 1.555], [2.776, 7.715, 1.203], [9.561, 5.595, 9.475], [6.194, 7.991, 8.318], [3.135, 7.443, 3.569], [10.389, 2.139, 7.971], [7.87, 10.881, 5.118], [8.982, 7.448, 7.549], [9.888, 0.182, 10.278], [9.427, 10.443, 7.331], [3.891, 10.469, 9.272], [1.985, 5.271, 2.49], [1.125, 6.11, 10.948], [7.735, 6.339, 3.243], [10.727, 4.702, 7.123], [0.839, 6.879, 4.617], [9.681, 8.616, 5.485], [10.325, 6.308, 2.283], [8.038, 1.423, 1.611], [3.145, 6.932, 6.063], [0.125, 3.702, 9.979], [3.638, 9.876, 4.137], [8.44, 2.801, 9.92], [9.105, 5.448, 5.182], [3.644, 4.567, 9.639], [7.74, 3.554, 3.96], [6.638, 10.572, 7.678], [8.067, 9.061, 9.433], [9.928, 10.424, 2.991], [1.149, 9.204, 3.561], [10.759, 8.346, 9.644], [3.725, 9.37, 6.807], [10.668, 3.731, 1.803], [1.103, 10.517, 8.873], [5.815, 4.366, 1.701], [3.282, 7.266, 9.143], [8.544, 7.067, 0.272], [5.337, 7.198, 1.822], [6.758, 0.385, 10.322], [7.49, 5.1, 8.062]], "Y": [[10.483, 10.842, 4.997], [8.277, 0.857, 8.703], [2.64, 5.405, 4.587]], "Zr": [[7.944, 6.873, 9.297], [5.812, 9.799, 9.499], [1.396, 2.983, 2.541], [2.393, 8.641, 5.163], [4.343, 7.429, 7.537], [1.137, 7.32, 2.477], [7.233, 2.877, 0.621], [6.696, 10.888, 1.422], [5.568, 4.522, 9.023], [0.828, 10.741, 2.153], [3.698, 2.741, 5.918], [0.392, 1.673, 9.831], [6.966, 6.156, 1.409], [7.869, 9.071, 6.947], [10.4, 6.689, 6.025], [10.369, 5.257, 0.362], [9.202, 3.899, 8.398], [9.516, 9.282, 10.962], [9.4, 4.658, 3.28], [4.154, 8.907, 2.327], [10.91, 9.163, 7.85], [2.64, 0.157, 7.618], [0.413, 3.006, 6.104], [4.87, 3.079, 3.02], [7.812, 1.973, 5.22]]}}, "run_times": ["melt and quench on the learned potential PET-MAD-S 1.6 (with VASP's single points, to correct its pressure), 6 runs (98 to 103 atoms): 6,699 to 10,271 s each on 4 vCPUs (AMD EPYC).", "r²SCAN+rVV10 relaxation in VASP, 6 runs (98 to 103 atoms): 350 to 1,281 s each on 16 vCPUs (AMD EPYC, Intel Xeon).", "r²SCAN response to a field in VASP, 4 runs (98 to 103 atoms): 2,946 to 7,998 s each on 16 vCPUs (AMD EPYC).", "r²SCAN+rVV10 force constants in VASP, 4 runs (98 to 103 atoms): 641 to 985 s each on 16 vCPUs (AMD EPYC, Intel Xeon).", "r²SCAN+rVV10 elastic constants in VASP, 6 runs (98 to 103 atoms): 965 to 1,739 s each on 16 vCPUs (AMD EPYC, Intel Xeon).", "HSE06 levels in VASP, 4 runs (98 to 103 atoms): 307 to 580 s each on 16 vCPUs (AMD EPYC, Intel Xeon).", "r²SCAN optical spectrum in VASP, 4 runs (98 to 103 atoms): 971 to 1,266 s each on 16 vCPUs (AMD EPYC, Intel Xeon)."]}